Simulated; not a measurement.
{"formula": "SrBiNpO6", "space_group": "P-31c", "property": "Mössbauer parameters", "of": {"nucleus": "237Np"}, "method": {"name": "r²SCAN", "program": "dft", "known_error": "In our tests its isomer shifts missed 6 measured ones by 6 mm/s on average, of a range of 92."}, "notes": ["The parameters are for atoms at rest. They are calculated with harder PAW data than usual. Velocities are for the γ ray of 59.54 keV. The coupling is eQVzz, for the ground level's tabulated quadrupole moment Q of +3886 mb (Stone, IAEA, INDC(NDS)-0833, 2021).", "The isomer shift is against NpAl₂, from the density at the nucleus by a straight line that is fitted to the measured shifts of 6 sites. So few sites, of which only one is in a metal, make the known error itself unsure. The one of Np(VI) was missed by 16 mm/s when it was left out of the fit. We haven't compared this nucleus's calculated couplings with measured ones.", "Spin–orbit coupling is left out, which can move the gradients at and beside Bi and Np. In our tests it moved some heavy elements' by next to nothing, and Bi's in Bi₂Se₃ by over half.", "The remaining notes are on the crystal's structure and ground state.", "Where empty 5f levels set the gap, that in r²SCAN can be far narrower than a hybrid functional's, and we haven't tested it against measurement.", "With spin–orbit coupling a gap in r²SCAN is usually too narrow, so it needn't be nearer the real one than the gap without."], "structure": {"cell": {"a": 5.902, "c": 9.929}, "sites": [["Sr", "2b", 0, 0, 0], ["Bi", "2c", "1/3", "2/3", 0.25], ["Np", "2d", "2/3", "1/3", 0.25], ["O", "12i", 0.04, 0.383, 0.6402]], "relaxed_in": "r²SCAN", "starting_structure": "a calculated one from the Alexandria database"}, "values": {"sites": {"Np": {"isomer_shift_mm_per_s": -82, "quadrupole_coupling_mm_per_s": 47.81, "Vzz_1e21_V_per_m2": 24.4, "asymmetry": 0, "Vzz_axis": "along c"}}}, "ground_state": {"method": "r²SCAN", "program": "dft", "energy_above_hull_meV_per_atom": 114, "magnetic_order": "none"}, "run_times": {"this_property": ["r²SCAN single point with electric field gradients (18 atoms, 196 k-points, 800 eV cutoff): 2.0 min on 4 vCPUs (Intel Xeon)."]}}